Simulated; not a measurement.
{"formula": "Nb12VAl3", "space_group": "Pmmm", "property": "electric field gradients and quadrupole couplings", "method": {"name": "r²SCAN", "program": "dft", "known_error": "In our tests on 74 crystals, none a known magnet or with a U, 83 quadrupole couplings lay typically 10% from the measured ones, but small ones can be far off, and in four salts with nearly degenerate d orbitals Fe's Mössbauer splittings were mostly 1.6 to 3 times too large."}, "notes": ["The gradients are for atoms at rest. Vzz is the tensor's principal value of largest size. A coupling is the size of eQVzz/h, for the isotope's tabulated quadrupole moment Q (Stone, IAEA, INDC(NDS)-0833, 2021). A site's number counts its element's sites in the structure's order.", "The gradients are those of the magnetic state, whose order, uneven filling of the orbitals or slight distortion can give a site a gradient or an asymmetry that the structure's symmetry forbids. Where it makes a site's atoms differ, the largest is given. An NQR line leaves out the hyperfine field of that order, which would split it.", "The remaining notes are on the crystal's structure and ground state.", "r²SCAN can give a metal moments that are too large, or that the real one lacks, and can choose the wrong order."], "caution": "Some of these results are doubtful; see the notes after them.", "structure": {"cell": {"a": 5.168, "b": 5.206, "c": 10.323}, "sites": [["Nb", "2i", 0.2546, 0, 0], ["Nb", "2j", 0.2557, 0, 0.5], ["Nb", "2r", 0, 0.5, 0.123], ["Nb", "2r", 0, 0.5, 0.3749], ["Nb", "4v", 0.5, 0.2549, 0.2481], ["V", "1f", 0.5, 0.5, 0], ["Al", "1h", 0.5, 0.5, 0.5], ["Al", "2q", 0, 0, 0.2507]], "relaxed_in": "r²SCAN", "starting_structure": "a calculated one from the Alexandria database"}, "values": {"sites": {"Nb1": {"Vzz_1e21_V_per_m2": 16.6, "asymmetry": 0.32, "isotope": "93Nb", "quadrupole_coupling_size_MHz": 129, "highest_NQR_line_MHz": 21.3}, "Nb2": {"Vzz_1e21_V_per_m2": 14.8, "asymmetry": 0.03, "isotope": "93Nb", "quadrupole_coupling_size_MHz": 114, "highest_NQR_line_MHz": 19.1}, "Nb3": {"Vzz_1e21_V_per_m2": 16.6, "asymmetry": 0.35, "isotope": "93Nb", "quadrupole_coupling_size_MHz": 129, "highest_NQR_line_MHz": 21.2}, "Nb4": {"Vzz_1e21_V_per_m2": 14.7, "asymmetry": 0.1, "isotope": "93Nb", "quadrupole_coupling_size_MHz": 114, "highest_NQR_line_MHz": 19.0}, "Nb5": {"Vzz_1e21_V_per_m2": 13.7, "asymmetry": 0.2, "isotope": "93Nb", "quadrupole_coupling_size_MHz": 106, "highest_NQR_line_MHz": 17.7}, "V": {"Vzz_1e21_V_per_m2": -0.54, "asymmetry": 0.21, "isotope": "51V", "quadrupole_coupling_size_MHz": 0.674, "highest_NQR_line_MHz": 0.144}, "Al1": {"Vzz_1e21_V_per_m2": 0.08, "asymmetry": 0.73, "Vzz_axis": "along b", "isotope": "27Al", "quadrupole_coupling_size_MHz": 0.287, "highest_NQR_line_MHz": 0.079}, "Al2": {"Vzz_1e21_V_per_m2": 0.11, "asymmetry": 0.62, "Vzz_axis": "along b", "isotope": "27Al", "quadrupole_coupling_size_MHz": 0.38, "highest_NQR_line_MHz": 0.107}}}, "ground_state": {"method": "r²SCAN", "program": "dft", "energy_above_hull_meV_per_atom": 22, "magnetic_order": "ferromagnetic", "kind_of_order_is_decided_in_this_method": false}, "notes_on_the_results": {"notes": ["At Al1, a coarser mesh of k-points changes the gradient by 7%.", "By Löwdin's projections, Al1's p orbital along the axis of Vzz holds 0.80 electrons, and the two across it 0.81 each on average; Al2's p orbital along the axis of Vzz holds 0.83 electrons, and the two across it 0.83 each on average. These counts move charge from anions to cations, so they compare only between sites with like neighbours, and to about 0.03 electron. In our tests an imbalance of under 0.2 electron followed the gradient poorly.", "At Nb1, Nb2, Nb3, Nb4, Nb5 and V, a coarser mesh of k-points may change the gradient by up to a quarter, or by 0.04 × 10²¹ V/m² where it is small.", "The remaining notes are on the crystal's structure and ground state.", "The magnetic order is undecided, since the lowest states are too close to rank with confidence."]}, "run_times": {"this_property": ["r²SCAN single point with electric field gradients, 2 runs (16 atoms, spin-polarised): 73 s (320 k-points) and 92 s (648 k-points) on 16 vCPUs (AMD EPYC).", "r²SCAN single point (16 atoms, 320 k-points, spin-polarised): 97 s on 16 vCPUs (AMD EPYC).", "Together these used 70 vCPU-minutes."]}}